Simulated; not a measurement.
{"formula": "In2Se3", "space_group": "Cc", "property": "lattice thermal conductivity", "of": {"temperature_K": 300}, "method": {"name": "the phonons' Boltzmann equation with three-phonon, four-phonon and isotope scattering, and wave-like tunnelling between branches, on forces from r²SCAN+rVV10", "program": "The DFT code, phono3py 4.13 and FourPhonon 1.3, with our own scripts for the force constants", "known_error": "In our test of r²SCAN near 300 K on 44 crystals that are bonded in three dimensions, it lay typically 13% above single crystals' measured values and 50% above polycrystals', and one in ten was off by a factor of 2."}, "notes": ["The conductivity is a mean over directions, for the perfect lattice as it is at 0 K, whether or not that survives to this temperature.", "The force constants were fitted to the forces in 142 randomly displaced supercells, with Born charges found by perturbation theory with r²SCAN.", "The strongest bonds set the cubic forces' share, which says little of a loosely held atom.", "The carriers' medians are weighted by the heat that each mode carries, and that of the free path needn't be the product of the other two. These medians follow whichever modes still carry the heat, so more scattering can raise them.", "Branches are counted from the lowest at each wavevector.", "The phonons' mesh has 810 wavevectors, and a listed mode's share of the heat is that of all its equivalent wavevectors together. The modes nearest Γ also stand for the longer waves that the mesh misses, so their shares, and those of the lowest frequencies, depend on the mesh. The four-phonon rates are sampled at random, so the lifetime and share of a mode that is scattered mostly that way can be far off.", "Tunnelling between branches is in the conductivity, and is left out of the shares of the heat and of the medians.", "An element's sites are numbered in the order in which the structure lists them.", "Wavevectors q are in the reciprocal axes of the conventional cell. After ≡ comes the shortest equivalent one."], "caution": "The crystal's structure or ground state is in some doubt; see the notes after the results.", "structure": {"cell": {"a": 7.093, "b": 12.275, "c": 7.077, "beta": 109.23}, "sites": [["In", "4a", 0, 0.0847, 0], ["In", "4a", 0.0281, 0.2558, 0.5036], ["Se", "4a", 0.1249, 0.4243, 0.3517], ["Se", "4a", 0.138, 0.2669, 0.8956], ["Se", "4a", 0.1781, 0.0801, 0.3912]], "relaxed_in": "r²SCAN+rVV10", "starting_structure": "a calculated one from the Alexandria database"}, "values": {"conductivity_W_per_m_K": 2.2, "conductivity_by_axis_W_per_m_K": {"a": 2.5, "b": 1.7, "c": 2.5}, "principal_conductivities_W_per_m_K": [1.7, 2.2, 2.7], "isotopically_pure_conductivity_W_per_m_K": 2.2, "conductivity_in_100_nm_grains_W_per_m_K": 1.5, "conductivity_by_axis_within_one_100_nm_grain_W_per_m_K": {"a": 1.6, "b": 1.1, "c": 1.7}, "frequency_below_which_heat_is_carried_in_100_nm_grains_cm-1": {"50%": 33, "90%": 73}, "percent_of_heat_by_the_lowest_three_branches_in_100_nm_grains": 71, "lattice_thermal_diffusivity_mm2_per_s": 1.6, "isochoric_heat_capacity_MJ_per_m3_K": 1.36, "heat_carriers": {"median_free_path_nm": 47, "median_speed_km_per_s": 1.5, "median_lifetime_ps": 27, "percent_of_heat_capacity_that_carries_half_the_heat": 1.1}, "frequency_below_which_heat_is_carried_cm-1": {"50%": 27, "90%": 66}, "percent_of_heat_by_frequency_cm-1": {"0 to 10": 5, "10 to 20": 26, "20 to 30": 26, "30 to 40": 22, "40 to 50": 7, "50 to 60": 2, "60 to 70": 5, "70 to 80": 3, "over 80": 5}, "percent_of_heat_by_branch": {"1": 29, "2": 28, "3": 22, "4": 4, "5": 1, "6": 0, "7 to 30": 14}, "modes_that_carry_the_most_heat": [{"branch": 3, "at": "q = (1/9, 1/5, 0)", "equivalent_wavevectors": 4, "frequency_cm-1": 22, "speed_km_per_s": 2.8, "lifetime_ps": 49, "percent_of_heat": 2.0}, {"branch": 1, "at": "q = (0, 1/5, 1/9)", "equivalent_wavevectors": 4, "frequency_cm-1": 11, "speed_km_per_s": 2.0, "lifetime_ps": 97, "percent_of_heat": 2.0}, {"branch": 3, "at": "q = (1/9, 0, 0)", "equivalent_wavevectors": 2, "frequency_cm-1": 19, "speed_km_per_s": 3.2, "lifetime_ps": 57, "percent_of_heat": 1.8}, {"branch": 3, "at": "q = (0, 1/5, 0)", "equivalent_wavevectors": 2, "frequency_cm-1": 16, "speed_km_per_s": 2.8, "lifetime_ps": 72, "percent_of_heat": 1.8}, {"branch": 1, "at": "q = (1/9, 0, 0)", "equivalent_wavevectors": 2, "frequency_cm-1": 8, "speed_km_per_s": 1.5, "lifetime_ps": 220, "percent_of_heat": 1.6}, {"branch": 3, "at": "q = (1/9, 0, −1/9)", "equivalent_wavevectors": 2, "frequency_cm-1": 18, "speed_km_per_s": 2.8, "lifetime_ps": 63, "percent_of_heat": 1.5}, {"branch": 2, "at": "q = (1/9, 1/5, −1/9)", "equivalent_wavevectors": 4, "frequency_cm-1": 14, "speed_km_per_s": 1.9, "lifetime_ps": 73, "percent_of_heat": 1.4}, {"branch": 3, "at": "q = (0, 1/5, 1/9)", "equivalent_wavevectors": 4, "frequency_cm-1": 22, "speed_km_per_s": 2.8, "lifetime_ps": 34, "percent_of_heat": 1.4}], "heat_capacity_weighted_anharmonic_linewidth_percent_of_frequency": 1.6, "cubic_forces_at_classical_thermal_displacements_percent_of_harmonic": 19, "four_phonon_percent_of_heat_carrying_phonons_scattering": 18, "tunnelling_percent_of_conductivity": 4}, "measured": ["Measured on In2Se3 (α1, hexagonal): thermal conductivity 1.05 W/(m K) (300 K, lattice part).", "Measured on In2Se3 (β, R-3m): thermal conductivity 60 W/(m K) (in the basal plane, 35 nm thick layer, micro-Raman with FEA).", "Measured on In2Se3 (α): thermal conductivity 1.05 W/(m K) (300 K).", "Measured on In2Se3 (β, R-3m): thermal conductivity 4 W/(m K) (in the basal plane, 5 nm thick layer, micro-Raman with FEA)."], "ground_state": {"method": "r²SCAN+rVV10", "program": "dft", "energy_above_hull_meV_per_atom": 9, "magnetic_order": "none"}, "notes_on_the_results": {"notes": ["The direction of the lowest principal value lies along b.", "The conductivity would be 34% higher without four-phonon scattering, and unchanged in the relaxation-time approximation.", "Our own correction for the longest sound waves, which phono3py's mesh samples poorly, gives 11% of the conductivity.", "The grains' walls are taken to scatter every phonon. The conductivity in grains includes 0.09 W/(m K) of tunnelling, which was calculated again with the walls' scattering added to the modes' widths. The values by axis within one grain include tunnelling.", "Tunnelling isn't calculated again for the mean values without four-phonon scattering and with one isotope of each element, but is held at 0.09 W/(m K).", "By the fitted force constants, the lowest optical mode at Γ is 37 cm⁻¹, moving the atoms mostly along a, with 56% of its kinetic energy on In (32% on In1 and 24% on In2) and 44% on Se (23% on Se1 and 11% on Se3); and the lowest mode of the waves that double the cell, at the zone-boundary point q = (1, 0, 0) ≡ (0, 1, 0), is 27 cm⁻¹, with 55% of its kinetic energy on In (36% on In2 and 20% on In1) and 45% on Se (21% on Se2 and 14% on Se1). Under 40 cm⁻¹ the fit can be off by tens of cm⁻¹, and can hide a weak instability. A mode can be low because its atoms are heavy, so these shares needn't show which atom is held most loosely.", "A separate calculation of its harmonic spectrum, by frozen waves, found no imaginary mode at its own wavevectors.", "The remaining notes are on the crystal's structure and ground state.", "The crystal lies 9 meV per atom above another structure of this formula, one built by analogy with a form of In₂S₃, in space group I4_1/amd.", "At its size, the gap in r²SCAN+rVV10 is typically 20 to 40% too narrow, by our tests, and can be under half the real one."]}, "run_times": {"this_property": ["Drawing of randomly displaced supercells: 1 s on 4 vCPUs (AMD EPYC).", "r²SCAN+rVV10 single point, 146 runs: from 8 s (30 atoms, 2×2×2 k-mesh) to 44 s (50 atoms, 16 k-points) on 16 vCPUs, summing to 39 min.", "r²SCAN DFPT permittivity and Born charges with their ground state (10 atoms, 100 k-points, further k-points of its own for the field's response): 90 s on 16 vCPUs (AMD EPYC).", "phono3py and FourPhonon, phonon Boltzmann transport with three-phonon scattering and randomly sampled four-phonon processes, after a fit of force constants to given forces (10 atoms, 810 three-phonon q-points): 5.7 min on 16 vCPUs (AMD EPYC).", "Together these used 12 vCPU-hours."]}}